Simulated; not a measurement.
{"formula": "Sr2Pd3Sn", "space_group": "R-3m", "property": "Bader charges", "method": {"name": "r²SCAN, with Bader's analysis of the density", "program": "our DFT code", "known_error": "In our tests on over 100 crystals, our DFT code's and VASP's mean charges of an element differed by 0.01 e in the median, and by about 0.3 e at most, in perchlorates, where our DFT code's match a calculation with all the electrons."}, "notes": ["A Bader charge is not an oxidation state: in a salt it's usually smaller, and in an alloy it also counts how the atoms share the space.", "Our own script averages the atoms' charges, and gives any maximum of the density on a bond between two like atoms of a non-metal or metalloid to those atoms.", "Electrons between the atoms, as in an electride, count as an atom's unless the density has a maximum there.", "The values leave out spin–orbit coupling."], "values": {"mean_charges_e": {"Sr": 1.32, "Pd": -0.81, "Sn": -0.2}, "mean_basin_volumes_Å3": {"Sr": 18.5, "Pd": 23.6, "Sn": 24.1}}, "structure": {"cell": {"a": 5.904, "c": 13.121}, "sites": [["Sr", "6c", 0, 0, 0.3727], ["Pd", "9d", 0.5, 0, 0.5], ["Sn", "3a", 0, 0, 0]], "relaxed_in": "r²SCAN", "starting_structure": "a calculated one from the Alexandria database"}, "ground_state": {"method": "r²SCAN", "program": "our DFT code", "energy_above_hull_meV_per_atom": 16, "magnetic_order": "none"}, "run_times": {"this_property": ["Our DFT code, r²SCAN single point with Bader charges (6 atoms, 9×9×9 k-mesh): 15 s on 4 vCPUs (AMD EPYC)."]}}